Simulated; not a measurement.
{"series": "A molecule parts over two of the surface's atoms (the etchant: HF; the proton's relay: H₂O; the cation's halogens: F; the atoms to which its halves are drawn: a cation and O)", "what_changes": "the surface and its site", "about": "These values are gathered from the members' own records, and the series may have further members that aren't given here. A pair of members is compared in the methods that have both. The methods disagree on it if two put it in opposite orders, each by more than any stated margin, and it's otherwise too close to tell if one is within that margin. Signs are counted likewise. A percentage is null where the mean size is within the margin. Agreement between methods doesn't show that they're right.", "quantities": [{"quantity": "the reaction energy, in eV", "methods_and_checks": ["Plane-wave PAW DFT on slabs in the DFT code, with no zero-point terms. A learned potential proposed the structures, r²SCAN+rVV10 converged them, and any other method is a single point on those. This sort of step hasn't been checked against measurements. Where 17 saddles from the same search were set against experiments, mostly for small molecules on silicon and metals, r²SCAN+rVV10's energy from the gas was off by 0.38 eV on average (70% of their mean size), and too low in 16. RPBE has no dispersion term, so can put a state that dispersion binds, as it does a large adsorbed molecule, far too high. The methods' agreement is therefore also counted without it."], "members": [{"member": "fluorinated anatase TiO₂(001), with 4.7 terminal F per nm²; site 1, Ti and O", "note": "Its own record lists a doubt. Its path starts after some of the surface's atoms have changed their bonds, whose barrier wasn't calculated.", "r²SCAN+rVV10": -1.06, "HSE06-D3(BJ)": -0.8, "rev-vdW-DF2": -0.82, "RPBE": -0.31, "ωB97M-V": -1.0}, {"member": "fluorinated rutile GeO₂(110), with 5.6 terminal F and 5.6 bridging F per nm²; site 1, Ge and O", "note": "Other bonds changed too, so its value isn't this step's."}, {"member": "fluorinated rutile SnO₂(110), with 4.7 terminal F and 4.7 bridging F per nm²; site 1, Sn and O", "note": "Its own record lists a doubt. It's to the lowest product found. The lowest product also has Sn136–F151 formed, which its energy includes.", "r²SCAN+rVV10": 0.98, "HSE06-D3(BJ)": 1.28, "rev-vdW-DF2": 1.18, "RPBE": 1.91, "ωB97M-V": 1.13}, {"member": "fluorinated rutile TiO₂(110), with 5.2 terminal F and 5.2 bridging F per nm²; site 1, Ti and O", "note": "Its own record lists a doubt. Its path starts after some of the surface's atoms have changed their bonds, whose barrier wasn't calculated. It's to the lowest product found, which is at another bond or site than the path. The path's own is +0.63 eV in r²SCAN+rVV10. The lowest product also has Ti97–F124 and Ti97–F129 formed, and Ti97–O109 and Ti97–O114 parted, which its energy includes. In the lowest product H136 lies 2.8 Å under Ti97, where it may not get directly from the gas.", "r²SCAN+rVV10": 0.07, "HSE06-D3(BJ)": 0.33, "rev-vdW-DF2": 0.07, "RPBE": 0.0, "ωB97M-V": 0.15}], "agreement": {"margin": 0.03, "all methods but RPBE": {"on_each_member's_sign": {"agree": 3, "disagree": 0}, "on_each_pair's_order": {"agree": 3, "disagree": 0}}, "all methods": {"on_each_member's_sign": {"agree": 2, "disagree": 0, "too_close_to_tell": 1}, "on_each_pair's_order": {"agree": 3, "disagree": 0}}, "HSE06-D3(BJ) against r²SCAN+rVV10": {"on_each_member's_sign": {"agree": 3, "disagree": 0}, "on_each_pair's_order": {"agree": 3, "disagree": 0}, "mean_difference": 0.273, "mean_absolute_difference_as_percent_of_the_mean_size": 38.9, "mean_absolute_difference_in_changes_between_members_as_percent_of_their_mean_size": 2.0}, "rev-vdW-DF2 against r²SCAN+rVV10": {"on_each_member's_sign": {"agree": 3, "disagree": 0}, "on_each_pair's_order": {"agree": 3, "disagree": 0}, "mean_difference": 0.147, "mean_absolute_difference_as_percent_of_the_mean_size": 20.9, "mean_absolute_difference_in_changes_between_members_as_percent_of_their_mean_size": 11.8}, "ωB97M-V against r²SCAN+rVV10": {"on_each_member's_sign": {"agree": 3, "disagree": 0}, "on_each_pair's_order": {"agree": 3, "disagree": 0}, "mean_difference": 0.0967, "mean_absolute_difference_as_percent_of_the_mean_size": 13.7, "mean_absolute_difference_in_changes_between_members_as_percent_of_their_mean_size": 4.4}, "RPBE against r²SCAN+rVV10": {"on_each_member's_sign": {"agree": 2, "disagree": 0, "too_close_to_tell": 1}, "on_each_pair's_order": {"agree": 3, "disagree": 0}, "mean_difference": 0.537, "mean_absolute_difference_as_percent_of_the_mean_size": 82.9, "mean_absolute_difference_in_changes_between_members_as_percent_of_their_mean_size": 49.0}}}, {"quantity": "the adsorption energy, in eV", "methods_and_checks": ["Plane-wave PAW DFT on slabs in the DFT code, with no zero-point terms. A learned potential proposed the structures, r²SCAN+rVV10 converged them, and any other method is a single point on those. This sort of step hasn't been checked against measurements. Where 17 saddles from the same search were set against experiments, mostly for small molecules on silicon and metals, r²SCAN+rVV10's energy from the gas was off by 0.38 eV on average (70% of their mean size), and too low in 16. RPBE has no dispersion term, so can put a state that dispersion binds, as it does a large adsorbed molecule, far too high. The methods' agreement is therefore also counted without it."], "members": [{"member": "fluorinated rutile GeO₂(110), with 5.6 terminal F and 5.6 bridging F per nm²; site 1, Ge and O", "note": "Its own record lists a doubt.", "r²SCAN+rVV10": -0.95, "HSE06-D3(BJ)": -0.82, "rev-vdW-DF2": -0.79, "RPBE": -0.28, "ωB97M-V": -0.86}, {"member": "fluorinated rutile TiO₂(110), with 5.2 terminal F and 5.2 bridging F per nm²; site 1, Ti and O", "note": "Its own record lists a doubt. Its path starts with one bond already parted, for which no saddle was located. Its path starts after some of the surface's atoms have changed their bonds, whose barrier wasn't calculated.", "r²SCAN+rVV10": -0.88, "HSE06-D3(BJ)": -0.77, "rev-vdW-DF2": -0.72, "RPBE": -0.2, "ωB97M-V": -0.79}], "agreement": {"margin": 0.03, "all methods but RPBE": {"on_each_member's_sign": {"agree": 2, "disagree": 0}, "on_each_pair's_order": {"agree": 1, "disagree": 0}}, "all methods": {"on_each_member's_sign": {"agree": 2, "disagree": 0}, "on_each_pair's_order": {"agree": 1, "disagree": 0}}, "HSE06-D3(BJ) against r²SCAN+rVV10": {"on_each_member's_sign": {"agree": 2, "disagree": 0}, "on_each_pair's_order": {"agree": 1, "disagree": 0}, "mean_difference": 0.12, "mean_absolute_difference_as_percent_of_the_mean_size": 13.1, "mean_absolute_difference_in_changes_between_members_as_percent_of_their_mean_size": 28.6}, "rev-vdW-DF2 against r²SCAN+rVV10": {"on_each_member's_sign": {"agree": 2, "disagree": 0}, "on_each_pair's_order": {"agree": 1, "disagree": 0}, "mean_difference": 0.16, "mean_absolute_difference_as_percent_of_the_mean_size": 17.5, "mean_absolute_difference_in_changes_between_members_as_percent_of_their_mean_size": 0.0}, "ωB97M-V against r²SCAN+rVV10": {"on_each_member's_sign": {"agree": 2, "disagree": 0}, "on_each_pair's_order": {"agree": 1, "disagree": 0}, "mean_difference": 0.09, "mean_absolute_difference_as_percent_of_the_mean_size": 9.8, "mean_absolute_difference_in_changes_between_members_as_percent_of_their_mean_size": 0.0}, "RPBE against r²SCAN+rVV10": {"on_each_member's_sign": {"agree": 2, "disagree": 0}, "on_each_pair's_order": {"agree": 1, "disagree": 0}, "mean_difference": 0.675, "mean_absolute_difference_as_percent_of_the_mean_size": 73.8, "mean_absolute_difference_in_changes_between_members_as_percent_of_their_mean_size": 14.3}}}]}